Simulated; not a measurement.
{"formula": "BaCeTcN4", "space_group": "P2_1/m", "property": "orbital make-up of the electronic states", "method": {"name": "r²SCAN, with Löwdin's projections of the states", "program": "our DFT code", "known_error": "In our tests on 61 crystals, our DFT code and VASP agreed within 0.05 eV on a centre and 1 point on a share nine times in ten, but another choice of orbitals often changes a share by 10 to 60% of itself, and typically moves a centre by 0.1 eV, or by 0.3 for an early metal's d and 0.7 for a metal's p."}, "notes": ["Our DFT code projects the states on free atoms' orbitals, made orthogonal by Löwdin's method, and our own script averages over energy, so counts and shares are approximate.", "A shell's centre is the mean energy of the middle 80% of its filled states, over all its element's atoms, and its marks are the means around their 10% and 90% points. Its count includes its share of the bonds, so a formally empty shell has one too.", "What a shell has below the lowest energy that is counted, as in the 2s bands of N, O and F, is left out, so its count can be short.", "Energies are from the valence-band top, and states are counted down to −12 eV, or −17 for Ba 5p. A shell may have gaps between its marks, so its centre is a mean and needn't be a level. Weight in a distant band can pull a mark far out, and the centre too.", "The shares of the highest filled and the lowest empty state are means over any states that are degenerate with them. Those within 0.3 eV can differ, since a flatter band nearby can outweigh that state.", "The rest of the states lies in shells that aren't named, such as most elements' outer s, or in no orbital, as between the atoms. Most metals' empty p shells aren't projected on, so their neighbours' counts and shares take in part of that weight.", "The empty d shell of Ba is projected on for the shares, and not for the counts.", "The d shells of Ba and Ce are wide enough to take in part of the neighbours' states, so their weight in the filled states can be too high.", "These states are calculated without spin–orbit coupling, which would split Ba 5p and Ce 4f.", "The remaining notes are on the crystal's structure and ground state.", "r²SCAN leaves the 4f electron of trivalent Ce at the Fermi level, which can make an insulator a metal. A partly filled 4f shell has several states in r²SCAN, and a calculation can end in one that is up to 0.1 eV per atom above the lowest.", "Beside the open 4f shell of trivalent Ce, Eu or Yb, the gap in r²SCAN usually opens at the 4f levels, and was 4 to 8 times too narrow in our tests on five oxides.", "r²SCAN can choose the wrong magnetic order, or give one to a crystal that really has none."], "structure": {"cell": {"a": 6.129, "b": 5.853, "c": 7.412, "beta": 106.5}, "sites": [["Ba", "2e", 0.2189, 0.25, 0.4266], ["Ce", "2e", 0.2841, 0.25, 0.9441], ["Tc", "2e", 0.7464, 0.25, 0.8286], ["N", "2e", 0.9264, 0.25, 0.6727], ["N", "2e", 0.9303, 0.25, 0.0609], ["N", "4f", 0.4453, 0.5073, 0.2046]], "relaxed_in": "r²SCAN", "starting_structure": "a calculated one from the Alexandria database"}, "values": {"filled_shells": {"Ba 5p": {"electrons_per_atom": 5.9, "centre_eV": -13.64, "lower_mark_eV": -14.8, "upper_mark_eV": -13.1}, "Ce 5d": {"electrons_per_atom": 1.4, "centre_eV": -4.11, "lower_mark_eV": -6.1, "upper_mark_eV": -2.8}, "Ce 4f": {"electrons_per_atom": 1.2, "centre_eV": -0.56, "lower_mark_eV": -3.2, "upper_mark_eV": 0.0}, "Tc 4d": {"electrons_per_atom": 4.5, "centre_eV": -5.89, "lower_mark_eV": -6.4, "upper_mark_eV": -5.2}, "N 2p": {"electrons_per_atom": 4.0, "centre_eV": -3.85, "lower_mark_eV": -6.1, "upper_mark_eV": -2.4}}, "shares_within_0.3_eV_of_the_valence_band_top_percent": {"Ce 4f": 88, "Tc 4d": 4, "N 2p": 4, "Ce 5d": 2, "Ba 5d": 1, "the rest": 1}, "shares_within_0.3_eV_of_the_conduction_band_bottom_percent": {"Tc 4d": 29, "Ce 4f": 22, "N 2p": 22, "Ba 5d": 15, "Ce 5d": 7, "the rest": 5}, "shares_of_the_highest_filled_state_percent": {"Ce 4f": 93, "N 2p": 4, "Tc 4d": 2, "Ce 5d": 1}, "shares_of_the_lowest_empty_state_percent": {"Tc 4d": 28, "Ce 4f": 22, "N 2p": 21, "Ba 5d": 17, "Ce 5d": 7, "the rest": 6}}, "ground_state": {"method": "r²SCAN", "program": "our DFT code", "energy_above_hull_meV_per_atom": 0, "magnetic_order": "antiferromagnetic"}, "notes_on_the_results": {"notes": ["The highest energy at which Ba 5p holds most of the states is −13.24 eV, and the next band begins 6.65 eV above that."]}, "run_times": {"this_property": ["Our DFT code, r²SCAN single point with density of states, 2 runs (14 atoms, 100 k-points, 800-point k-mesh for the density of states, spin-polarised): 3.0 to 4.6 min each on 16 vCPUs (Intel Xeon).", "Of these, the runs added for the analysis of the shells (methods run: r²SCAN) used 73 vCPU-minutes.", "Of these, the runs added for the analysis of the band edges (methods run: r²SCAN) used 48 vCPU-minutes.", "A calculation may also rest on runs that weren't added for it."]}}